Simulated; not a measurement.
{"formula": "Ni2FeNbO6", "space_group": "R3", "property": "refractive index and optical absorption", "method": {"name": "r²SCAN+U by independent particles, moved to HSE06's gap, without excitons, local fields, phonons or spin–orbit coupling", "program": "dft", "known_error": "We have no test on magnets, and in our tests on 54 other crystals with direct gaps over 1.2 eV, it missed the refractive index measured below the gap by 3% on average."}, "notes": ["In a magnet one shift for all transitions is crude, and those within an ion's own shell, which colour many such crystals, are missing.", "The onsets share the error of HSE06's gap. In our tests on 44 magnetic insulators of 3d metals, HSE06 missed the measured gap, mostly an edge of absorption, by 0.7 eV on average, and was usually too wide.", "The remaining notes are on the crystal's structure and ground state.", "In our tests on oxides, the gap in r²SCAN with a U missed measured ones by 0.5 eV on average, and was about as often too wide as too narrow.", "r²SCAN+U can choose the wrong magnetic order, or give one to a crystal that really has none."], "structure": {"cell": {"a": 5.095, "c": 13.968}, "sites": [["Ni", "3a", 0, 0, 0], ["Ni", "3a", 0, 0, 0.4974], ["Fe", "3a", 0, 0, 0.7064], ["Nb", "3a", 0, 0, 0.2034], ["O", "9b", 0.0309, 0.3474, 0.2659], ["O", "9b", 0.0356, 0.6787, 0.7671]], "relaxed_in": "r²SCAN+U (U = 2.4 eV on Ni and 2.5 eV on Fe)", "starting_structure": "a calculated one from the Alexandria database"}, "values": {"refractive_index_at_long_wavelengths": 2.27, "electronic_permittivity": 5.14, "refractive_index_at_589_nm": 2.36, "refractive_index_at_589_nm_by_polarisation": {"across c": 2.39, "along c": 2.31}, "birefringence_at_long_wavelengths": 0.074, "birefringence_at_589_nm": 0.082, "abbe_number": 17, "onset_of_direct_absorption_at_1_per_μm_eV": 3.54, "onset_above_band_gap_eV": 0.01, "onset_of_direct_absorption_at_10_per_μm_eV": 3.7, "direct_absorption_at_589_nm_per_μm": 0, "efficiency_of_an_ideal_solar_cell_0.5_μm_thick_by_direct_absorption_percent": 1.1}, "ground_state": {"method": "r²SCAN+U", "program": "dft", "energy_above_hull_meV_per_atom": 39, "magnetic_order": "antiferromagnetic"}, "notes_on_the_results": {"notes": ["Every transition is moved up by 0.98 eV, which makes the least direct gap 3.54 eV, as in HSE06. That is also its band gap.", "The transition across r²SCAN+U's least direct gap is weak: its Kane energy 2|p|²/m is 0.03 eV, as a mean over polarisations (0.01 across c and 0.06 along c). No transition at that point up to 3.0 eV higher has a mean Kane energy of 1 eV.", "The polarisations' onsets lie close together: their spread, from where one reaches 1 per μm to where all do, is 0.02 eV.", "Up to 11 eV, the mean ε₂, smoothed by 0.1 eV, has peaks of 5.7 at 5.4 eV and 4.6 at 9.4 eV."]}, "run_times": {"this_property": ["HSE06 single point with band energies (20 atoms, 32 k-points, bands at 3 k-points, spin-polarised): 51 s on 16 vCPUs (AMD EPYC).", "r²SCAN+U single point with independent-particle optics (20 atoms, 242 k-points, 121-point k-mesh for the optics, 192 bands, k·p interpolation between the k-points, spin-polarised): 69 s on 16 vCPUs (AMD EPYC).", "r²SCAN+U single point with independent-particle optics (20 atoms, 242 k-points, 1 k-point for the optics, 69 empty bands, spin-polarised): 46 s on 16 vCPUs (AMD EPYC).", "Together these used 44 vCPU-minutes."]}}